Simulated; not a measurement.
{"reaction": "Ir(acac)(chd) + NH3 → Ir(NH2)(chd) + Hacac", "what": "Exchange of acac in (acetylacetonato)(1,3-cyclohexadiene)iridium with NH3, in the gas", "ligands": {"acac": "acetylacetonato", "chd": "1,3-cyclohexadiene", "NH2": "amido"}, "about": "Each species is calculated as one uncharged molecule in vacuum, in its lowest form found, whatever its form in a real solid, liquid or vapour. Molecules are chosen to fill series, and some have never been made.", "series": ["Exchange of acac in M(acac)(chd) with NH3, in the gas", "Exchange of X in Ir(chd)X with NH3, in the gas"], "method": {"program": "The DFT code, in Gaussian basis sets, with all electrons and scalar relativity (X2C).", "structures": "Shapes, conformers and spins were searched with the learned potential OrbMol-v2. The lowest few of each spin were then relaxed in PBE0-D3(BJ), which also gave the harmonic vibrations. That used x2c-TZVPPall on C and H, and the energies' basis on other atoms.", "energies": "Single points on those structures, each with a search for lower electronic states, in x2c-TZVPPall (quadruple zeta from K on) with added diffuse functions, and with no counterpoise correction. Open shells are unrestricted, and so is a singlet where that lowers it. Each species has the spin that is lowest in ωB97M-V, which is the main method. ωB97M(2) is a double hybrid. Its second-order term can fail badly for a partly filled d shell, above all in the first row.", "CCSD(T)": "On restricted Hartree–Fock orbitals, in x2c-TZVPPall, plus MP2's change on going to x2c-QZVPPall with added diffuse functions. Hf to Hg instead have cc-pwCVTZ-PP and cc-pwCVQZ-PP, with core potentials. The valence is correlated, with any shells just under it, and the rest is frozen. It isn't extrapolated to a complete basis.", "thermal_terms": "An ideal gas at 1 bar, of rigid rotors with PBE0-D3(BJ)'s unscaled harmonic vibrations. The entropy of modes under about 100 cm⁻¹ is damped by Grimme's formula. Only one conformer counts, so entropies and free energies of floppy molecules are rough. All the methods share these terms, and the spin–orbit shift.", "charges_and_bond_orders": "Intrinsic charges and spin populations come from the DFT code's own form of intrinsic atomic orbitals, and bond orders are Wiberg–Mayer indices in similar orbitals.", "spin_orbit_coupling": "Its shift is that of self-consistent two-component PBE0, in a triple-zeta basis with spin–orbit core potentials on heavy atoms. A light degenerate radical has its first-order lowering instead, and a free F, Cl or Br atom has its hydride's shift plus that lowering (an atom's from the DFT code's built-in PBE atom)."}, "check_against_measurements": "This reaction counts as unchecked, as the check had too few cases like it. On 30 measured exchange enthalpies (nearly all the mean, per ligand, of replacing all of a centre's halides, methyls or hydrides with HF or water), ωB97M-V is off by a mean of 5 kJ/mol (11%), and passes the marks that were set beforehand.", "check_of_the_search": "Of 139 random reactions that were searched again, with 2.5 times the effort and other random starts, 0 of 263 species and 2 of 32 saddles came out over 4 kJ/mol lower. The largest fall in a barrier was 41 kJ/mol (13%). The reaction enthalpies moved by a mean of 0.1 kJ/mol (0.04%). That leaves out 1 whose repeat hadn't ended.", "products_less_reactants": {"enthalpy_at_298_K_kJ_per_mol": {"ωB97M-V": 106.2, "PBE0-D3(BJ)": 94.5, "r²SCAN-D4": 99.5, "ωB97M(2)": 112.3, "CCSD(T)": 105.1}, "agreement": "The 5 values agree on its sign. They span 18 kJ/mol, or 17% of ωB97M-V's.", "its_parts_kJ_per_mol": {"ωB97M-V electronic energy": 108.2, "spin–orbit shift": 0.1, "PBE0-D3(BJ) zero-point energy": 1.8, "heating to 298 K": -3.9}, "PBE0-D3(BJ)_entropy_at_298_K_J_per_mol_K": 51, "ωB97M-V_Gibbs_energy_at_1_bar_kJ_per_mol": {"298 K": 91, "500 K": 79, "700 K": 67}, "D3(BJ)_dispersion's_part_of_PBE0's_value_kJ_per_mol": 8.7}, "barrier": {"path": "One step, in the reactant's spin, in which one molecule of the co-reactant binds to the centre, and passes a hydrogen to the leaving ligand's donor atom. No other mechanism was searched, and one may be faster. Any complex of the two reactants isn't calculated here. Where a Lewis acid meets a base such as NH3 or H2O, the barrier from their complex can be higher by 100 kJ/mol or more.", "no_result": "In 32 tries the learned potential OrbMol-v2 found no saddle point that joins these reactants and products. That doesn't show that there is none."}, "species": [{"species": "Ir(acac)(chd)", "name": "(acetylacetonato)(1,3-cyclohexadiene)iridium", "formula": "C11H15IrO2", "spin": "singlet", "spins_tried": ["singlet", "triplet"], "starts_relaxed": {"by the learned potential": 54, "by DFT, until clearly higher": 2}, "in_PBE0-D3(BJ)": {"bonds_to_the_centre": [{"ligand": "acac", "count": 1, "binds": "by 2 of its 2 possible donor atoms", "distances_Å": {"Ir–O": [2.03, 2.03]}, "sum_of_those_bonds'_orders": 0.78, "ligand's_intrinsic_charge_e": -0.49}, {"ligand": "chd", "count": 1, "binds": "by 4 of its 4 possible donor atoms", "distances_Å": {"Ir–C": [2.069, 2.069, 2.102, 2.103]}, "sum_of_those_bonds'_orders": 2.21, "ligand's_intrinsic_charge_e": -0.21}], "angles_degrees": {"O–Ir–O": [88], "O–Ir–chd": [136]}, "centre's_charge_e": {"intrinsic": 0.69, "Bader": 0.77}, "dipole_moment_D": 1.6, "highest_filled_level_eV": -5.8, "orbital_gap_eV": 4.62, "zero_point_energy_kJ_per_mol": 627.4, "entropy_at_298_K_J_per_mol_K": 499, "strongest_harmonic_infrared_bands_[cm⁻¹,km/mol]": [[1444, 116], [1473, 71], [1585, 388], [1628, 450], [3038, 95]], "atoms_Å": "Ir 0.000 0.000 0.000; C -3.749 0.143 -2.137; C -2.811 0.210 -0.971; O -1.594 -0.016 -1.256; C -3.310 0.488 0.301; C -2.545 0.514 1.466; C -3.211 0.758 2.785; O -1.290 0.332 1.531; H -3.703 -0.856 -2.576; H -4.776 0.365 -1.856; H -3.421 0.847 -2.904; H -4.373 0.654 0.396; H -4.283 0.920 2.684; H -3.034 -0.096 3.440; H -2.756 1.629 3.261; C 2.005 -2.017 0.807; C 1.846 -2.201 -0.707; C 1.315 -0.939 -1.346; C 1.798 0.339 -0.965; C 1.951 0.511 0.459; C 1.590 -0.626 1.224; H 1.388 -2.740 1.345; H 3.039 -2.201 1.122; H 2.799 -2.474 -1.175; H 1.154 -3.018 -0.921; H 0.976 -1.038 -2.373; H 1.890 1.176 -1.645; H 2.162 1.484 0.887; H 1.475 -0.470 2.293"}}, {"species": "NH3", "name": "ammonia", "formula": "H3N", "smiles": "N", "spin": "singlet"}, {"species": "Ir(NH2)(chd)", "name": "amido(1,3-cyclohexadiene)iridium", "formula": "C6H10IrN", "spin": "singlet", "spins_tried": ["singlet", "triplet"], "starts_relaxed": {"by the learned potential": 54, "by DFT, until clearly higher": 4}, "in_PBE0-D3(BJ)": {"bonds_to_the_centre": [{"ligand": "NH2", "count": 1, "distances_Å": {"Ir–N": 1.886}, "bond_order": 0.9, "relaxed_force_constant_N_per_m": 405, "ligand's_intrinsic_charge_e": -0.34}, {"ligand": "chd", "count": 1, "binds": "by 4 of its 4 possible donor atoms", "distances_Å": {"Ir–C": [2.076, 2.076, 2.124, 2.124]}, "sum_of_those_bonds'_orders": 2.24, "ligand's_intrinsic_charge_e": -0.18}], "angles_degrees": {"N–Ir–chd": [166]}, "centre's_charge_e": {"intrinsic": 0.52, "Bader": 0.54}, "dipole_moment_D": 0.24, "highest_filled_level_eV": -5.8, "orbital_gap_eV": 5.02, "zero_point_energy_kJ_per_mol": 397.0, "entropy_at_298_K_J_per_mol_K": 375, "strongest_harmonic_infrared_bands_[cm⁻¹,km/mol]": [[411, 64], [655, 48], [724, 49], [1044, 26], [3040, 69]], "atoms_Å": "Ir 0.000 0.000 0.000; N 0.317 0.953 -1.597; H 1.136 0.714 -2.142; H -0.199 1.696 -2.041; C -1.803 1.010 2.061; C -2.623 -0.025 1.279; C -1.707 -1.017 0.601; C -0.591 -1.566 1.307; C 0.165 -0.612 2.027; C -0.325 0.726 1.917; H -2.004 2.017 1.689; H -2.069 1.010 3.124; H -3.233 0.465 0.519; H -3.315 -0.564 1.936; H -2.181 -1.670 -0.126; H -0.225 -2.572 1.153; H 1.132 -0.860 2.444; H 0.338 1.509 2.274"}}, {"species": "Hacac", "name": "acetylacetone (enol)", "formula": "C5H8O2", "smiles": "CC(=O)/C=C(/C)O", "spin": "singlet"}], "run_times": ["search over shapes, conformers and spins, with the learned potential OrbMol-v2, 4 runs (4 to 29 atoms): 11 to 290 s each on 4 vCPUs (AMD EPYC).", "PBE0-D3(BJ) relaxations and vibrations, in the DFT code (29 atoms): 426 s on 16 vCPUs (AMD EPYC).", "single points in four functionals, with PBE0's charges and bond orders, in the DFT code (29 atoms): 382 s on 16 vCPUs (AMD EPYC).", "PBE0-D3(BJ) relaxations and vibrations, in the DFT code, 2 runs (4 to 15 atoms): 7 to 47 s each on 4 vCPUs (AMD EPYC).", "single points in four functionals, with PBE0's charges and bond orders, in the DFT code, 2 runs (4 to 15 atoms): 15 to 66 s each on 4 vCPUs (AMD EPYC).", "PBE0-D3(BJ) relaxations and vibrations, in the DFT code (18 atoms): 629 s on 8 vCPUs (AMD EPYC).", "single points in four functionals, with PBE0's charges and bond orders, in the DFT code (18 atoms): 406 s on 8 vCPUs (AMD EPYC).", "PBE0 single points without and with spin–orbit coupling, in the DFT code (29 atoms): 25 s on 16 vCPUs (AMD EPYC).", "CCSD(T) in a triple-zeta basis, and MP2 in a quadruple-zeta one, in the DFT code (29 atoms): 110 s on one H200.", "PBE0 single points without and with spin–orbit coupling, in the DFT code, 2 runs (4 to 15 atoms): 3 to 7 s each on 4 vCPUs (AMD EPYC).", "CCSD(T) in a triple-zeta basis, and MP2 in a quadruple-zeta one, in the DFT code (4 atoms): 3 s on 4 vCPUs (AMD EPYC).", "PBE0 single points without and with spin–orbit coupling, in the DFT code (18 atoms): 17 s on 8 vCPUs (AMD EPYC).", "CCSD(T) in a triple-zeta basis, and MP2 in a quadruple-zeta one, in the DFT code (18 atoms): 347 s on 32 vCPUs (AMD EPYC).", "CCSD(T) in a triple-zeta basis, and MP2 in a quadruple-zeta one, in the DFT code (15 atoms): 54 s on 16 vCPUs (AMD EPYC).", "search for the saddle point, with the learned potential OrbMol-v2 (33 atoms): 1,501 s on 4 vCPUs (AMD EPYC)."]}